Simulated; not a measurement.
{"formula": "Bi2Sn2Te5", "space_group": "P-3m1", "property": "electric field gradients and quadrupole couplings", "method": {"name": "r²SCAN+rVV10", "program": "dft", "known_error": "These runs use's own PAW data, which differ from the ground state's."}, "notes": ["Spin–orbit coupling is left out, which can move the gradients at and beside Bi, Sn and Te. In our tests it moved some heavy elements' by next to nothing, and Bi's in Bi₂Se₃ by over half."], "caution": "Some of these results are doubtful; see the notes after them.", "structure": {"cell": {"a": 4.399, "c": 18.204}, "sites": [["Bi", "2d", "1/3", "2/3", 0.1115], ["Sn", "2c", 0, 0, 0.334], ["Te", "1a", 0, 0, 0], ["Te", "2d", "1/3", "2/3", 0.4183], ["Te", "2d", "1/3", "2/3", 0.7936]], "relaxed_in": "r²SCAN+rVV10", "starting_structure": "a calculated one from the Alexandria database"}, "values": {"sites": {"Bi": {"Vzz_1e21_V_per_m2": 2.7, "asymmetry": 0.0, "Vzz_axis": "along c", "isotope": "209Bi", "quadrupole_coupling_size_MHz": 27.5, "highest_NQR_line_MHz": 4.59}, "Sn": {"Vzz_1e21_V_per_m2": -4.81, "asymmetry": 0.0}, "Te1": {"Vzz_1e21_V_per_m2": 9.98, "asymmetry": 0.0}, "Te2": {"Vzz_1e21_V_per_m2": -7.58, "asymmetry": 0.0}, "Te3": {"Vzz_1e21_V_per_m2": -1.27, "asymmetry": 0.0}}}, "ground_state": {"method": "r²SCAN+rVV10", "program": "dft", "energy_above_hull_meV_per_atom": 27, "magnetic_order": "none"}, "notes_on_the_results": {"notes": ["The gradients are for atoms at rest. Vzz is the tensor's principal value of largest size. A coupling is the size of eQVzz/h, for the isotope's tabulated quadrupole moment Q (Stone, IAEA, INDC(NDS)-0833, 2021, and for Bi arXiv:2503.19488). A site's number counts its element's sites in the structure's order.", "By Löwdin's projections in the DFT code, Bi's p orbital along the axis of Vzz holds 0.89 electrons, and the two across it 0.89 each on average. These counts move charge from anions to cations, so they compare only between sites with like neighbours, and to about 0.03 electron. In our tests an imbalance of under 0.2 electron followed the gradient poorly.", "At Sn, Te1, Te2 and Te3, a coarser mesh of k-points may change the gradient by up to a quarter, or by 0.04 × 10²¹ V/m² where it is small.", "The remaining notes are on the crystal's structure and ground state.", "Another structure of this formula, one from OQMD in space group P-3m1 too but with its atoms arranged differently, lies 24 meV per atom below the crystal.", "The ground state's bands, in r²SCAN+rVV10, touch or overlap only slightly, and that functional can close a real gap."]}, "run_times": {"this_property": ["r²SCAN+rVV10 single point with electric field gradients (9 atoms, 1,815 k-points): 80 s on 4 vCPUs (Intel Xeon).", "r²SCAN+rVV10 single point with electric field gradients on a coarser k-mesh as a check (9 atoms, 900 k-points): 2.1 min on 4 vCPUs (Intel Xeon).", "r²SCAN+rVV10 single point (9 atoms, 162 k-points): 35 s on 4 vCPUs (AMD EPYC).", "Together these used 16 vCPU-minutes."]}}